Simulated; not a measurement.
{"formula": "La3Pt3Zn", "space_group": "Cmcm", "property": "optical response and colour of a metal", "method": {"name": "r²SCAN", "program": "dft", "known_error": "In our tests on 21 metals, its reflectance near 633 nm missed the measured one by 4 percentage points in the median, but by 19 to 28 in copper, TiN and AuAl₂, and in an earlier test by 38 in VN."}, "notes": ["The spectrum is that of independent particles, without local fields or spin–orbit coupling. The free electrons' damping isn't calculated, but taken as 0.1 eV. The transitions between bands are smeared by 0.1 eV, and their lifetimes, which would smooth peaks and dips, are left out.", "A reflectance is a flat surface's at normal incidence, and the colour is that of its mirror reflection in daylight. They and ε are means over polarisations. The film is free-standing and has that mean ε, and the sunlight is AM1.5G. The sphere is far smaller than the wavelength, and a value for a range is a mean over photon energy. The dip is the lowest clear local minimum from 390 to 750 nm, and its place is only rough.", "r²SCAN misplaces the f levels of La, so the transitions from or to them are unreliable.", "The lowest plasmon is taken as the first energy at which ε₁ rises through zero with an ε₂ under 2, or under 5 if that zero is sharp. The strongest peak of energy loss can lie far higher. Over 8 eV ε₁ often grazes zero, so the plasmon can be many eV wide, and another zero could have counted. Its energy hasn't been tested against measurement."], "structure": {"cell": {"a": 4.271, "b": 10.832, "c": 14.384}, "sites": [["La", "4c", 0, 0.0268, 0.25], ["La", "8f", 0, 0.2959, 0.1059], ["Pt", "4c", 0, 0.7521, 0.25], ["Pt", "8f", 0, 0.4202, 0.5881], ["Zn", "4a", 0, 0, 0]], "relaxed_in": "r²SCAN", "starting_structure": "a guess, made by putting other elements into another crystal's structure, and relaxing or resizing it with learned potentials"}, "values": {"unscreened_plasma_energy_of_free_electrons_eV": 3.04, "least_unscreened_plasma_energy_over_polarisations_eV": 2.4, "polarisation_of_plasmon_and_onset": "along a", "lowest_plasmon_eV": 11.66, "interband_onset_eV": null, "reflectance_percent": {"450 nm": 41, "550 nm": 55, "633 nm": 60, "650 nm": 60}, "permittivity_at_633_nm": {"ε1": -6.5, "ε2": 16}, "dip_in_reflectance": {"wavelength_nm": 410, "reflectance_percent": 36}, "interband_ε2": {"0.5 eV": 81, "0.75 eV": 43, "1 eV": 39, "1.25 eV": 30, "1.5 eV": 27, "2 eV": 15, "3 eV": 8.6, "5 eV": 8.6}, "plasmonic_quality_−ε1/ε2_at_633_nm": 0.41, "colour_CIELAB": {"L*": 78, "a*": 0, "b*": 15, "C*": 15}, "sunlight_absorbed_by_an_opaque_piece_percent": 41, "daylight_through_a_10_nm_film_percent": 34, "width_of_hyperbolic_range_eV": 0.0, "absorption_of_a_small_sphere_in_water_um2_per_um3": {"400 to 700 nm": 22, "700 to 1350 nm": 4.9}, "mean_interband_ε2_from_800_to_2500_nm": 40}, "ground_state": {"method": "r²SCAN", "program": "dft", "energy_above_hull_meV_per_atom": 61, "magnetic_order": "none"}, "notes_on_the_results": {"notes": ["The free electrons' plasma energy is 3.04 eV (3.9 along a, 2.4 along b and 2.6 along c). The plasmon is given for light polarised along a, where the crystal conducts best. That polarisation's ε₁ first rises through zero at 2.76 eV, but with an ε₂ of 7.0 that is too damped to count as a plasmon. The lowest zero that is sharp, or has little loss, is the plasmon at 11.66 eV.", "Up to 8 eV, the mean ε₂ of the transitions between bands has a local peak of 11 at 4.3 eV. For light polarised along a, the ε₂ of the transitions between bands is already over 1 at 0.3 eV, the lowest energy that is looked at, so no onset is given. A clear window, in which it stays under 1 just above the plasmon, is looked for only where the plasmon lies under 5 eV.", "At 633 nm, depending on the polarisation, it reflects 62% along a, 54% along b and 63% along c, a contrast of 9 points.", "The absorption of a small sphere of it in water has no strong, clear peak between 0.5 and 5 eV, but rises to 59 μm² per μm³ by 5 eV. The sphere's plasmon needs ε₁ near −3.5 and a small ε₂.", "From 3.51 eV to 4.66 eV, ε₁ is negative for one polarisation and positive for another, and that is the widest of several such stretches. But to count as hyperbolic it has to be larger in size than ε₂ in both, and no such range is 0.05 eV wide. Within that stretch it comes nearest at 4.35 eV, where ε is 0.82 + 9.9i along a, 0.40 + 13i along b and −0.78 + 9.2i along c."]}, "run_times": {"this_property": ["r²SCAN single point with independent-particle optics (14 atoms, 192 k-points, 297 bands, k·p interpolation between the k-points): 19 min on 4 vCPUs (Intel Xeon)."]}}